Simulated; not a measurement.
{"material": "amorphous As₃₁Ge₂₆Ga₁₂Se₃₁", "nominal_atomic_percent": {"As": 31.0, "Ga": 12.0, "Ge": 26.0, "Se": 31.0}, "how_its_cells_were_made": "A learned potential (a NEP) cooled 6 melts of about 100 atoms (starting temperature 1200 K) at 0.7 K/ps, under 0.3 GPa, and another, PET-MAD, annealed them. VASP, in r²SCAN+rVV10 without spin, then relaxed each glass's atoms and volume at 0 K. The melts were cooled under a load, which was chosen to bring six trial glasses near their measured densities. So fast a quench leaves more disorder than a real glass has, and the composition may really crystallise or unmix.", "cell": "Number 1 of 6. One cell's values scatter about the glass's.", "atoms_in_the_cell": {"As": 30, "Ga": 12, "Ge": 25, "Se": 30}, "structure": {"method": "A learned potential's quench, last relaxed in r²SCAN+rVV10 by our DFT code.", "cubic_cell_side_angstrom": 13.53, "positions_angstrom": {"As": [[3.08, 13.23, 7.53], [3.1, 2.47, 5.64], [7.02, 8.96, 4.01], [9.24, 10.13, 1.55], [12.56, 13.15, 8.27], [6.65, 10.19, 8.07], [4.77, 2.31, 9.08], [3.23, 10.07, 5.49], [6.91, 10.63, 2.22], [6.21, 12.61, 8.53], [4.71, 4.53, 10.1], [9.31, 11.79, 5.87], [2.63, 11.22, 9.0], [13.44, 3.67, 7.65], [2.36, 1.75, 8.72], [8.92, 9.35, 12.71], [6.37, 12.0, 12.7], [6.0, 3.84, 12.1], [1.85, 0.85, 10.97], [0.77, 9.96, 7.88], [8.6, 12.97, 12.33], [1.35, 3.14, 11.84], [2.28, 4.77, 10.22], [3.76, 4.93, 1.52], [1.33, 8.52, 5.83], [8.36, 0.19, 9.14], [7.01, 6.6, 1.18], [5.04, 12.28, 10.68], [5.08, 1.86, 13.23], [5.15, 5.85, 13.23]], "Ga": [[8.72, 6.85, 12.93], [13.5, 11.6, 0.02], [10.06, 11.07, 11.42], [1.98, 6.71, 11.68], [9.45, 3.02, 2.67], [12.66, 9.63, 9.79], [9.09, 1.9, 11.91], [8.2, 1.57, 7.15], [2.38, 9.76, 0.12], [3.59, 1.85, 3.28], [9.63, 12.52, 1.0], [12.82, 7.51, 13.09]], "Ge": [[6.57, 9.61, 11.84], [12.89, 1.46, 6.71], [13.23, 11.59, 6.44], [11.52, 4.04, 13.38], [9.19, 5.02, 6.25], [6.11, 8.87, 0.68], [10.17, 12.45, 8.1], [1.23, 12.12, 4.3], [12.17, 5.16, 4.1], [11.24, 10.32, 5.61], [10.3, 13.49, 4.39], [10.69, 7.96, 5.79], [11.65, 4.83, 6.48], [12.46, 12.7, 3.39], [2.94, 2.99, 0.24], [2.78, 6.62, 6.55], [1.52, 0.61, 5.7], [1.62, 4.41, 5.93], [4.23, 9.71, 7.75], [6.87, 10.89, 5.62], [4.28, 1.02, 11.1], [12.69, 2.61, 10.31], [5.33, 12.94, 5.49], [4.61, 8.58, 4.09], [8.97, 4.01, 10.39]], "Se": [[12.02, 13.3, 1.05], [8.59, 7.28, 6.73], [11.84, 3.28, 2.65], [2.99, 8.85, 11.56], [12.96, 7.48, 10.72], [0.07, 9.35, 0.93], [3.88, 8.49, 1.7], [7.95, 3.87, 8.04], [4.03, 7.43, 8.45], [6.62, 1.45, 5.43], [11.82, 10.37, 3.35], [0.99, 5.97, 0.2], [10.49, 1.85, 5.85], [8.94, 3.53, 0.28], [0.96, 5.51, 3.87], [12.29, 6.99, 7.26], [1.65, 1.84, 1.85], [10.2, 10.16, 9.09], [10.93, 7.15, 3.56], [12.49, 11.52, 11.33], [4.43, 13.12, 3.25], [8.13, 4.36, 4.2], [2.27, 12.12, 0.22], [11.32, 1.11, 11.56], [8.67, 0.57, 2.73], [4.41, 6.33, 4.8], [8.13, 6.23, 10.7], [11.29, 4.63, 10.44], [10.89, 6.4, 0.46], [5.29, 3.43, 2.58]]}}, "density": {"method": "The volume that VASP's r²SCAN+rVV10 gave after the learned potential's quench.", "known_error": "It was about 4% under the measured density in 32 chalcogenide glasses and films.", "g_per_cm3": 4.87}, "thermal_conductivity": {"method": "Calculated by the harmonic theory of Allen and Feldman, in r²SCAN+rVV10 without spin, by our plane-wave PAW DFT code. That relaxed the cell's atoms again at its volume, to 0.003 eV/Å, and found its force constants by perturbation theory, at 420 eV and Γ. They were interpolated to 4×4×4 wavevectors. The long-ranged forces of the Born charges are left out in this cell, where the filled and empty levels at that k-point, which may be a defect's, lie within 0.5 eV, and the levels there are smeared by 0.05 eV. A mode's diffusivity sums its couplings to the others by the heat flux, and we gave that sum's delta function a Gaussian's standard deviation of 0.5 meV, which is four spacings of the lower half of the modes. The modes have Bose–Einstein statistics, and the structure is frozen at every temperature. Anharmonicity, the long free paths of sound waves, any electrons' heat and a film's interfaces are left out.", "known_error": "It usually reads low, and it failed its check on changes. For about 35 chalcogenide glasses and films at room temperature, it gave a median of about 0.75 of the measured value, and 0.6 to 1.15 for eight in ten. Most bulk selenides read about 0.7, as did Ge₂Sb₂Te₅, the best-measured film, while one laboratory's films and two Te-rich glasses mostly read high. It followed the changes among bulk Ge–Ga–Se glasses, but among like tellurides it did worse than assuming none. Other temperatures are unchecked, and many such glasses soften or crystallise below 600 K.", "at_300_k_w_per_m_k": 0.216, "along_x_y_and_z_at_300_k_w_per_m_k": [0.193, 0.242, 0.212], "by_temperature_w_per_m_k": {"100 K": 0.189, "150 K": 0.204, "200 K": 0.211, "250 K": 0.214, "300 K": 0.216, "400 K": 0.218, "500 K": 0.219, "600 K": 0.219}}, "run_times": ["r²SCAN+rVV10 relaxation, perturbation theory and Allen–Feldman sums in our DFT code (97 atoms): 2,638 s on 16 vCPUs (AMD EPYC)."]}